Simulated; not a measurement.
{"formula": "Ba(PF6)F", "space_group": "P-1", "property": "point defect", "of": {"defect": "O on F's site", "site": ["F", "2i", 0.3951, 0.6865, 0.2478]}, "method": {"name": "HSE06 supercell at one k-point, with the atoms held where r²SCAN left them after a search in PBEsol, and corrected for its size", "program": "VASP 6.6.1, with our DFT code for the band gap and the permittivities, and pydefect 0.10.1 for the correction"}, "notes": ["Only the nearest neighbours are listed, so longer bonds may be left out.", "The remaining notes are on the crystal's structure and ground state.", "The gap of a halide in r²SCAN is typically 25 to 35% too narrow, by our tests."], "caution": "Some of these results are doubtful; see the notes after them.", "structure": {"cell": {"a": 4.705, "b": 7.306, "c": 7.516, "alpha": 106.23, "beta": 102.12, "gamma": 90.3}, "sites": [["Ba", "2i", 0.1691, 0.3317, 0.2772], ["P", "2i", 0.3576, 0.1907, 0.7951], ["F", "2i", 0.1096, 0.0691, 0.8459], ["F", "2i", 0.1492, 0.1808, 0.5941], ["F", "2i", 0.2149, 0.386, 0.8942], ["F", "2i", 0.2837, 0.5905, 0.5946], ["F", "2i", 0.3951, 0.6865, 0.2478], ["F", "2i", 0.4367, 0.7954, 0.9973], ["F", "2i", 0.5048, 0.0045, 0.2964]], "relaxed_in": "r²SCAN", "starting_structure": "a guess, made by putting other elements into another crystal's structure, and relaxing or resizing it with learned potentials"}, "values": {"host_band_gap_eV": 8.68, "stable_charges": [1, 0, -1], "transition_levels": [{"charges": "+1/0", "above_valence_band_eV": 1.51, "below_conduction_band_eV": 7.17}, {"charges": "0/-1", "above_valence_band_eV": 2.97, "below_conduction_band_eV": 5.71}]}, "ground_state": {"method": "r²SCAN", "program": "our DFT code", "energy_above_hull_meV_per_atom": 0, "magnetic_order": "none"}, "notes_on_the_results": {"notes": ["Charges from +1 to −1 were calculated, in a supercell of 90 atoms whose images lie 10.7 Å apart. There, at one mean-value k-point, away from Γ, VASP relaxed twelve defect structures with PBEsol, and then, with r²SCAN, the best at each charge that the defect held. A relaxation stops, often at its first step in the second functional, once it is predicted to gain under 4 meV more in the first or 8 meV in the second, and that gain is counted. One that runs out of steps may have up to 50 meV left. The size correction (after Kumagai and Oba) uses a static permittivity of 6.5 to 7.9 by axis. Of three sites it is on the one that is lowest at a charge of −1, by 0.04 and 2.15 eV in PBEsol. Its other charges were started only there, and on another site its levels may differ. Of the seven sites that F has, only three were calculated.", "VASP then ran HSE06 on three of the defect's structures and on the perfect cell, with the atoms held. Those are the states that were stable in r²SCAN or might become so, and the hybrid hasn't tested any other charge. The valence-band top is the perfect cell's highest level, moved by r²SCAN's step from its k-point to the true top, and the gap of 8.7 eV is HSE06's by our DFT code.", "As the Fermi level rises through the gap, the defect's charge goes from +1 to 0, then −1. (+1/0) lies 1.51 eV above the valence-band top and 7.17 eV below the conduction-band bottom. (0/−1) lies 2.97 eV above the valence-band top and 5.71 eV below the conduction-band bottom.", "Counting from the valence-band top, the study from r²SCAN's energies, in the same gap, has (+1/0) at 1.38 eV; (0/−1) at 3.00 eV.", "At a charge of −1, it has 1 P at 1.52 Å, where F had 1 P at 1.60 Å, and lies 0.4 Å off the site. At a charge of 0, with one unpaired electron and 83% of the atoms' spin on one O, it has 1 P at 1.64 Å, where F had 1 P at 1.60 Å, and lies 0.3 Å off the site. At a charge of +1, it has 1 F at 1.47 Å and 1 P at 1.75 Å, where F had 1 P at 1.60 Å, and lies 0.5 Å off the site, and one F atom has moved 1.0 Å towards the defect's site.", "At a charge of +1, HSE06 leaves a force of 0.8 eV/Å, net of any in the perfect cell, on an atom, so that state might gain up to some tenths of an eV by relaxing.", "In the study in r²SCAN, the last hole at a charge of +1 is bound hardly more deeply, if at all, than one that traps itself in the perfect crystal, which gains 1.88 eV with its self-interaction avoided. So it may belong or pass to the host, and that charge may not be stable. HSE06 often makes so wide a gap too narrow, by a few tenths of an eV or, in the widest, by over 2 eV, so levels may lie further from one edge or both than is given, and one just inside the true gap may be missed."], "on_the_method": {"known_error": "Only two deep acceptors' levels were checked, which were 0.06 and 0.13 eV deeper than measured."}}, "run_times": {"this_property": ["Our DFT code, r²SCAN single point (18 atoms, 45 k-points): 16 s on 4 vCPUs (Intel Xeon).", "Our DFT code, HSE06 single point (18 atoms, 24 k-points): 69 s on 16 vCPUs (Intel Xeon).", "Our DFT code, r²SCAN single point with band energies (18 atoms, 96 k-points, bands at 4 k-points): 17 s on 16 vCPUs (Intel Xeon).", "Our DFT code, r²SCAN DFPT Γ-point phonons, permittivity and Born charges with their ground state (18 atoms, 45 k-points, further k-points of its own for the field's response): 32 s on 16 vCPUs (AMD EPYC).", "pydefect, finite-size charge corrections, 13 runs: 2 to 3 s each on 4 vCPUs, summing to 32 s.", "Its runs, timed or not, include those on the perfect crystal, and the semilocal search for the defect's structures."]}}